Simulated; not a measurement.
{"formula": "BaCaPt2Sn2", "space_group": "P-3m1", "property": "plasma frequency and Fermi velocity", "method": {"name": "r²SCAN", "program": "The DFT code and BoltzTraP2 26.3.1", "known_error": "In our tests on 28 metals, its plasma frequencies missed the measured ones by 13% in the median and were mostly too high, most of all in the magnets Fe and FeSn, at 1.7 and 2.6 times the measured."}, "notes": ["BoltzTraP2 interpolated the bands from 419 irreducible k-points. The sums over the Fermi surface are at 300 K, without spin–orbit coupling. The plasma frequency is Drude's, unscreened. All electrons are taken to have one mean free path λ, which isn't calculated. Correlations that make electrons heavier are left out."], "structure": {"cell": {"a": 4.737, "c": 7.97}, "sites": [["Ba", "1a", 0, 0, 0], ["Ca", "1b", 0, 0, 0.5], ["Pt", "2d", "1/3", "2/3", 0.3153], ["Sn", "2d", "1/3", "2/3", 0.6911]], "relaxed_in": "r²SCAN", "starting_structure": "a calculated one from the Alexandria database"}, "values": {"plasma_frequency_eV": 4.25, "rms_fermi_velocity_1e5_m_per_s": 4.94, "resistivity_times_mean_free_path_1e-16_ohm_m2": 15.6, "lowest_plasma_frequency_eV": 1.65, "highest_plasma_frequency_eV": 5.07, "resistivity_times_mean_free_path_along_best_axis_1e-16_ohm_m2": 11.3, "resistivity_times_mean_free_path_along_worst_axis_1e-16_ohm_m2": 64.6}, "ground_state": {"method": "r²SCAN", "program": "dft", "energy_above_hull_meV_per_atom": 70, "magnetic_order": "none"}, "notes_on_the_results": {"notes": ["The plasma frequency is 5.07 eV in the ab plane and 1.65 along c, with a root mean square of 4.25. On their own k-mesh, these sums have 0.73 states per eV and atom at the Fermi level.", "The resistivity times λ is 11.3 × 10⁻¹⁶ Ω m² in the ab plane and 64.6 along c, with a harmonic mean of 15.6."]}, "run_times": {"this_property": ["r²SCAN single point with band energies, 2 runs (6 atoms, 375 k-points): 18 s (bands at 69 k-points) and 23 s (bands at 173 k-points) on 4 vCPUs.", "r²SCAN single point with band energies, 3 runs (6 atoms, 375 k-points): from 9 s (bands at 320 k-points) to 11 s (bands at 419 k-points) on 16 vCPUs (AMD EPYC), summing to 30 s.", "BoltzTraP2, band interpolation and Boltzmann transport, 3 runs (6 atoms, 5 bands): from 6 s (173 irreducible k-points) to 7 s (69 irreducible k-points) on 4 vCPUs (Intel Xeon), summing to 19 s.", "Together these used 12 vCPU-minutes."]}}